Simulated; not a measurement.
{"formula": "SrLa2Al2O7", "space_group": "I4/mmm", "property": "point defect", "of": {"defect": "Sr vacancy"}, "method": {"name": "DD-RSH-CAM supercell at one k-point, with the atoms held where r²SCAN left them after a search in PBEsol, and corrected for its size", "program": "VASP 6.6.1, with our DFT code for the band gap and the permittivities, and pydefect 0.10.1 for the correction"}, "notes": ["Charges from +2 to −2 were calculated, in a supercell of 108 atoms whose images lie 11.3 Å apart. There, at one mean-value k-point, away from Γ, VASP relaxed 24 defect structures with PBEsol, and then, with r²SCAN, the best at each charge that the defect held. A relaxation stops, often at its first step in the second functional, once it is predicted to gain under 4 meV more in the first or 8 meV in the second, and that gain is counted. One that runs out of steps may have up to 50 meV left. The size correction (after Kumagai and Oba) uses a static permittivity of 20 to 26 by axis.", "VASP then ran DD-RSH-CAM on four of the defect's structures and on the perfect cell, with the atoms held. Those are the states that were stable in r²SCAN or might become so, and the hybrid hasn't tested any other charge. The valence-band top is the perfect cell's highest level, moved by r²SCAN's step from its k-point to the true top, and the gap of 5.6 eV is DD-RSH-CAM's by our DFT code. DD-RSH-CAM's share of exact exchange falls from 100% at short range to 25% at long range, which is the inverse of the crystal's electronic permittivity, and is half way between at 0.3 Å.", "At a charge of 0 or above, the vacancy's holes can bond the anions around it in many ways. So further starting structures brought those anions together, or moved one towards the empty site. The most promising new structures, if any, were also relaxed in r²SCAN, and count where it finds them clearly lower. A still lower one isn't ruled out. Much of the conduction-band bottom lies on La, whose 4f levels r²SCAN misplaces, so the defect's levels are less sure than usual.", "Only the nearest neighbours are listed, so longer bonds may be left out.", "In our tests on nine oxides of Zn, Cd or main-group metals, DD-RSH-CAM's gap was always wider than the measured one, by 0.7 eV on average. So this gap may be too wide, and levels may lie nearer one edge or both than is given.", "The remaining notes are on the crystal's structure and ground state.", "The gap in r²SCAN is typically 20 to 30% too narrow, by our tests."], "caution": "Some of these results are doubtful; see the notes after them.", "structure": {"cell": {"a": 3.751, "c": 20.582}, "sites": [["Sr", "2a", 0, 0, 0], ["La", "4e", 0, 0, 0.1801], ["Al", "4e", 0, 0, 0.4107], ["O", "2b", 0, 0, 0.5], ["O", "4e", 0, 0, 0.2992], ["O", "8g", 0, 0.5, 0.099]], "relaxed_in": "r²SCAN", "starting_structure": "a calculated one from the Materials Project"}, "values": {"host_band_gap_eV": 5.63, "stable_charges": null, "transition_levels": [{"charges": "+2/-1", "above_valence_band_eV": null, "below_conduction_band_eV": null}, {"charges": "-1/-2", "above_valence_band_eV": 1.57, "below_conduction_band_eV": 4.07}]}, "ground_state": {"method": "r²SCAN", "program": "our DFT code", "energy_above_hull_meV_per_atom": 8, "magnetic_order": "none"}, "notes_on_the_results": {"notes": ["As the Fermi level rises through the gap, the defect's charge seems to go from +2 to −1, then −2. (+2/−1) isn't settled: at a charge of +1, its electron might trap itself in so polar a crystal, and no distortion that would trap it was calculated. Whatever that state's energy, the charges +2 and 0 cross 1.31 eV above the valence-band top and 4.32 eV below the conduction-band bottom. The charge of −1 may not be stable at all, since the state at a charge of +1 may lie lower. (−1/−2) lies 1.57 eV above the valence-band top and 4.07 eV below the conduction-band bottom.", "Counting from the valence-band top, the study from r²SCAN's energies, in HSE06's gap of 4.4 eV, has (+2/−1) unsettled at 0.12 eV; (−1/−2) at 1.08 eV. That puts (−1/−2) 3.30 eV below HSE06's conduction-band bottom. That study's energy at a charge of −1 isn't plain r²SCAN's, whose self-interaction tends to spread a carrier. The trapped hole's energy is taken from its orbital, as calculated in the same structure without that carrier. Not all of that study's levels are settled.", "At a charge of −2, its 12 nearest O (at first 2.65 to 2.77 Å away) move about 0.05 Å outwards, and its 8 nearest Al (at first 3.23 Å away) move about 0.05 Å inwards. At a charge of −1, with one unpaired electron and 84% of the atoms' spin on one O, its 12 nearest O (at first 2.65 to 2.77 Å away) move about 0.05 Å outwards, and its 8 nearest Al (at first 3.23 Å away) move about 0.05 Å inwards. At a charge of +2, one O atom nearby moves 2.1 Å towards the site, and then has 2 O at 1.48 Å.", "At a charge of +2, DD-RSH-CAM leaves a force of 2.0 eV/Å, net of any in the perfect cell, on an atom, so that state might gain up to some tenths of an eV by relaxing. With self-interaction taken out, the study in r²SCAN traps a hole 1.08 eV from the valence-band top, at a charge of −1. Methods can differ by half an eV or more on such a carrier, even on one structure.", "These further numbers aren't settled. By DD-RSH-CAM's own states, at +2, 0, −1 and −2, (+2/−1) lies 1.19 eV above the valence-band top."], "on_the_method": {"known_error": "This sort of defect wasn't checked systematically, but donors' levels deeper than 0.1 eV were 0.4 eV from measured ones on average, and anion vacancies' 0.2 eV."}}, "run_times": {"this_property": ["Our DFT code, r²SCAN DFPT permittivity and Born charges with their ground state (12 atoms, 72 k-points, further k-points of its own for the field's response): 25 s on 4 vCPUs (Intel Xeon Platinum 8259CL).", "Our DFT code, RPA@r²SCAN dielectric matrix at one q-point with its ground state (12 atoms, 9 k-points, 1,300 empty bands, 150 eV screening cutoff): 18 s on 16 vCPUs (AMD EPYC).", "Our DFT code, DD-RSH-CAM single point (12 atoms, 49 k-points): 14 s on 16 vCPUs (AMD EPYC).", "Our DFT code, DD-RSH-CAM's screened stand-in single point with band energies (12 atoms, 49 k-points, bands at 4 k-points): 26 s on 16 vCPUs (AMD EPYC).", "Our DFT code, r²SCAN single point (12 atoms, 72 k-points): 7 s on 4 vCPUs (Intel Xeon Platinum 8488C).", "Our DFT code, HSE06 single point with band energies (12 atoms, 49 k-points, bands at 4 k-points): 49 s on 16 vCPUs (AMD EPYC).", "Our DFT code, r²SCAN single point with band energies (12 atoms, 144 k-points, bands at 4 k-points): 8 s on 4 vCPUs (Intel Xeon).", "Our DFT code, r²SCAN DFPT Γ-point phonons, permittivity and Born charges with their ground state (12 atoms, 72 k-points, further k-points of its own for the field's response): 82 s on 4 vCPUs (Intel Xeon Platinum 8124M).", "pydefect, finite-size charge corrections, 28 runs: 2 to 4 s each on 4 vCPUs, summing to 73 s.", "Its runs, timed or not, include those on the perfect crystal, and the semilocal search for the defect's structures."]}}